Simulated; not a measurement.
{"formula": "Y3Ag4ScS8", "space_group": "R-3m", "property": "relaxed structure and formation energy", "method": {"name": "r²SCAN+rVV10", "program": "dft", "known_error": "On compounds with a large volume per atom in our tests, it missed measured formation enthalpies by 0.06 eV per atom and volumes by 1.7% on average. Its competing phases and elements may have used any of our builds. Put on one zero, their energies agreed within 0.13 meV per atom in nine of ten, but about one magnetic run in fifty ended in another state."}, "notes": ["The hull is built from a list of measured and predicted phases of these elements, in the same method. Most of those were relaxed by a learned potential and then loosely by DFT, which in a few left the potential's cell as it was.", "In our tests the cohesive energies of 22 transition metals missed by 0.4 eV per atom on average, and a compound carries its elements' errors in proportion.", "A label such as Ag1 counts that element's sites, in the structure's order.", "Our list of phases has no other structure of this formula, so none was compared.", "r²SCAN+rVV10 puts Cu's and Ag's filled d levels too high, so such a compound's gap is typically 0.6 to 1.1 eV too narrow, and can close."], "caution": "Some of these results are doubtful; see the notes after them.", "structure": {"cell": {"a": 7.877, "c": 18.436}, "sites": [["Ag", "3a", 0, 0, 0], ["Ag", "9e", 0.5, 0, 0], ["Y", "9d", 0.5, 0, 0.5], ["Sc", "3b", 0, 0, 0.5], ["S", "6c", 0, 0, 0.2475], ["S", "18h", 0.1613, 0.8387, 0.579]], "relaxed_in": "r²SCAN+rVV10", "before_relaxation": {"source": "a calculated one from the Alexandria database", "space_group": "C2/m", "cell": {"a": 13.981, "b": 8.019, "c": 9.09, "beta": 124.4}, "sites": [["Ag", "2a", 0, 0, 0], ["Ag", "2b", 0, 0.5, 0], ["Ag", "4e", 0.25, 0.25, 0], ["Y", "2c", 0, 0, 0.5], ["Y", "4f", 0.25, 0.25, 0.5], ["Sc", "2d", 0, 0.5, 0.5], ["S", "4i", 0.0963, 0, 0.3112], ["S", "4i", 0.4095, 0, 0.6869], ["S", "8j", 0.1487, 0.261, 0.6857]]}}, "values": {"formation_energy_eV_per_atom": -1.499, "energy_above_hull_meV_per_atom": 38, "cohesive_energy_eV_per_atom": 4.91, "band_gap_eV": 1.9, "density_g_per_cm3": 5.03, "volume_Å3_per_atom": 20.64, "magnetic_order": "none", "dimensions_of_bonding": 3, "is_polar": false, "nearest_neighbours_Å": {"Sc–S": 2.64, "Y–S": 2.72, "Ag–S": 2.76}, "neighbours": {"Ag1": "6 S at 2.85 Å [AgS₆ octahedron]", "Ag2": "6 S (4 at 2.76 and 2 at 2.77 Å) [AgS₆ octahedron]", "Y": "6 S (2 at 2.72 and 4 at 2.73 Å) [YS₆ octahedron, angles 84 to 96°]", "Sc": "6 S at 2.64 Å [ScS₆ octahedron]", "S1": "3 Y at 2.72 Å and 3 Ag at 2.77 Å", "S2": "1 Sc at 2.64 Å, 2 Y at 2.73 Å and 3 Ag (2 at 2.76 and 1 at 2.85 Å)"}, "shortest_distances_of_other_pairs_Å": {"Ag–Y": 3.82, "Ag–Sc": 3.82, "Ag–Ag": 3.94, "Y–Y": 3.94, "Y–Sc": 3.94}, "lowest_mixture_of_other_formulas": [{"formula": "YAgS2", "space_group": "P-42_1m", "share_of_atoms": 0.75, "formation_energy_eV_per_atom": -1.57, "structure_is_by_analogy": true}, {"formula": "AgScS2", "space_group": "P-3m1", "share_of_atoms": 0.25, "formation_energy_eV_per_atom": -1.439, "structure_is_by_analogy": true}], "energy_above_that_mixture_meV_per_atom": 38}, "notes_on_the_results": {"notes": ["DFT reaches this structure both by itself and after a learned potential has taken the relaxation's first steps. No distortion of lower symmetry was looked for, except any that an order of spins or orbitals brings, so the crystal may be unstable against one.", "The crystal's relaxation began in space group C2/m with 16 atoms in the primitive cell, and ended within 0.03 Å of the higher symmetry of space group R-3m.", "Through its 6 S, Ag1 shares edges with 6 Ag and 6 Y, and corners with 6 Sc. Through its 6 S, Ag2 shares edges with 6 Ag, 4 Y and 2 Sc, and corners with 6 Y. Through its 6 S, Y shares edges with 6 Ag, 4 Y and 2 Sc, and corners with 6 Ag. Through its 6 S, Sc shares edges with 6 Ag and 6 Y, and corners with 6 Ag.", "The formation energy is relative to fcc Ag, hcp Y (ferromagnetic in r²SCAN+rVV10, unlike the real metal; the moments lower that metal by about 40 meV per Y atom), hcp Sc (ferromagnetic in r²SCAN+rVV10, unlike the real metal; the moments lower that metal by about 40 meV per Sc atom) and orthorhombic S₈.", "No moments survive from a start with parallel spins.", "Whether the band gap is direct is left open, since the calculated cell is nearly 4 copies of a smaller one, whose bands it folds together."]}, "run_times": {"relaxation_and_ground_state": ["The learned potential PET-MAD, first guess at the structure, which DFT may not use (16 atoms): 13 s on 4 vCPUs (Intel Xeon).", "r²SCAN+rVV10 single point, 2 runs (16 atoms): 13 s (5×5×5 k-mesh) and 20 s (3×3×3 k-mesh, spin-polarised) on 4 vCPUs (AMD EPYC).", "r²SCAN+rVV10 single point (16 atoms, 3×3×3 k-mesh, spin-polarised): 9 s on 16 vCPUs (AMD EPYC).", "r²SCAN+rVV10 relaxation, 3 runs (16 atoms): from 7 s (24 k-points, 2 steps) to 16 s (3×3×3 k-mesh, 8 steps) on 16 vCPUs (AMD EPYC), summing to 37 s.", "r²SCAN+rVV10 single point with band energies (16 atoms, 3×3×3 k-mesh, bands at 41 k-points): 10 s on 16 vCPUs (AMD EPYC).", "r²SCAN+rVV10 single point with band energies (16 atoms, 3×3×3 k-mesh, bands at 16 k-points): 11 s on 4 vCPUs (AMD EPYC).", "Together these used 19 vCPU-minutes."]}}